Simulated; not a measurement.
{"fragment": "Mo(C6H6)2", "formula": "MoC12H12", "covered_by": "C6H6*, 2 in the cell, or 1.1 a nm²", "abbreviations": {"C6H6": "benzene, C6H6"}, "face": "Mo(110)", "about": "Part of a network of reactions for the thermal atomic layer deposition of Mo on itself. The slab was cut from the crystal at rev-vdW-DF2's lattice (a = 3.149 Å), and is 6.7 Å thick, with its lowest 50% of atoms held. In rev-vdW-DF2's tests of this slab with Cl, CO and an adatom, a finer k-mesh than the energies' moved an energy of adsorption by up to 0.03 eV (1.5%), a wider cell (where the site was the same) by 0.02 eV (0.8%), and more held layers by 0.02 eV (0.9%), where the percentages are of those energies' mean size. ", "method": "Plane-wave PAW DFT in our DFT code. rev-vdW-DF2 made the structures and vibrations, from starts that learned potentials proposed, and r²SCAN+rVV10, optB88-vdW and RPBE are single points on those structures. optB88-vdW is close kin to rev-vdW-DF2, so their agreement shows little. RPBE has no dispersion, so it binds large fragments too weakly, to the slab and to each other. A star marks what is adsorbed. Energies are electronic, with no zero-point energy unless they say so. PET-MAD ran with D3 dispersion. The slab is Mo100, with its lowest 50 atoms held, in a cell of 1.75 nm² by 27.5 Å, with a dipole correction. Its k-mesh is 2×2 shifted for structures and 3×3 for energies, which are extrapolated from a Gaussian smearing of 0.2 eV. Each energy had a search for lower electronic states. rev-vdW-DF2's also tested for a magnet, and the other methods have spin only where it found one. In a bond or a structure the slab's atoms are marked (s) and the layer's (l), and z is from the slab's highest atom under the layer alone. Atoms count as bonded within 1.22 times the sum of their covalent radii plus 0.1 Å, and hollows of different stacking aren't told apart. Wavenumbers are with the slab held still, so by the reduced mass the stretch of a bond to one of its atoms is too low, by up to about half where that atom is much the lighter. The layer is held still too, so the stretch of a heavy atom's bond to one of its light atoms can be several times too low. The layer's copies are spectators, and whatever the equation names is added to them. Every structure has that same count, which stay whole on the slab but are arranged anew, and its energy is taken against the layer alone, as its own search arranged it, which needn't be the lowest way. What is added can squeeze the spectators into the rest of a small cell, which can cost more than on a wide face at this coverage. Only a metal atom that is added, bare or in a complex, may bond to spectators, and not if one of its ligands is their like. Any other bond to one counts as another species, and so as another step. Whether such a layer would form, or last at a process's temperature, isn't tested here.", "the_layer_alone_in_rev-vdW-DF2": {"copies_by_their_bonds": {"C to 1 Mo (×3); C to 2 Mo (×2); C to 3 Mo": 2}}, "known_errors": ["Against 9 binding energies of H, O and small molecules on Ru, Rh and Ir, derived from measurements, the mean absolute error was 0.33 eV (29% of the mean size) in rev-vdW-DF2, 0.49 (43%) in r²SCAN+rVV10, 0.33 (29%) in optB88-vdW and 0.29 (25%) in RPBE. In rev-vdW-DF2, all of them were too strong. RPBE's error is mostly that of NH₃ and two alkanes, which it binds too weakly or not at all. In rev-vdW-DF2, 7 differences between them of over 0.2 eV (0.61 on average) were 25% off, and 100% had the right sign. So rev-vdW-DF2 missed our pass mark (0.2 eV and 25%, with differences under 50% off and 85% right in sign). Trends between faces are barely tested. No measured case had a halogen, a precursor or a large ligand, or was on Mo or a compound.", "In all 26 whole reactions that were checked against tabulated enthalpies (of metal halides, carbonyls and RuO₄), all four methods put the way from the gaseous precursor to the film too far uphill, by a mean 1.6 to 1.9 eV a molecule (47% to 57% of the mean size). Their spread doesn't show this error, and how it's shared among the steps is unknown.", "That check is of clean faces. Among spectators only two values were checked, water's binding among O on Ru and CO's barrier to burning among O on Rh (with 0.44 of a layer, against the measured 0.5), and the mean absolute error was 0.18 eV (20% of the mean size) in rev-vdW-DF2, 0.33 (37%) in r²SCAN+rVV10, 0.18 (21%) in optB88-vdW and 0.27 (30%) in RPBE. These are too few for a pass.", "A lower arrangement may exist. A fragment that is no step's reactant has seldom had such a start.", "Of 161 random states and tops on covered faces, a search twice as long from another seed found one lower by over 0.1 eV for 29 (18%), by 1.12 eV at most, and only a higher one for 25. It found one for 1 of the 2 that had none.", "In 14 random cases with no spin in the narrower cells, VASP's r²SCAN+rVV10 gave the saddles' heights over their two ends within 0.008 eV of this program's on average (1.0% of their mean size), and 0.04 eV at worst."], "search": "The learned potential PET-MAD relaxed 56 starts, and then 32 changes to the lowest. The starts brought the free molecule down onto the layer or into a hole in it, or took its poses from the clean face, so a lower form may lie behind a barrier. Another learned potential relaxed the lowest again. DFT relaxed 5 of the proposed structures.", "reaction": "Mo(C6H6)2(g) → Mo(C6H6)2*", "its_energy_eV": {"covered": {"rev-vdW-DF2": -1.72, "r²SCAN+rVV10": -1.94, "optB88-vdW": -1.61, "RPBE": 0.24, "range": "2.18 eV, 158% of their mean size (0.33 eV without RPBE)", "signs": "differ, but only by RPBE's"}, "clean": {"rev-vdW-DF2": -2.0, "r²SCAN+rVV10": -2.25, "optB88-vdW": -1.86, "RPBE": -0.15}}, "rise_from_the_clean_face_eV": {"rev-vdW-DF2": 0.28, "r²SCAN+rVV10": 0.31, "optB88-vdW": 0.25, "RPBE": 0.38, "range": "0.13 eV, 43% of their mean size (0.06 eV without RPBE)", "signs": "agree"}, "in_rev-vdW-DF2": {"bonded": "C to 1 Mo (×5); C to 3 Mo", "bonded_on_the_clean_face": "C to 3 Mo; C to 1 Mo (×5)", "bonds_to_the_slab_Å": {"C2–Mo(s)": [2.27], "C4–Mo(s)": [2.61], "C6–Mo(s)": [2.32], "C8–Mo(s)": [2.59], "C10–Mo(s)": [2.27], "C12–Mo(s)": [2.44, 2.55, 2.58]}, "own_bonds_Å": {"Mo1–C2": 2.27, "Mo1–C4": 2.34, "C2–C4": 1.46, "Mo1–C6": 2.3, "C4–C6": 1.46, "Mo1–C8": 2.35, "C6–C8": 1.47, "Mo1–C10": 2.26, "C8–C10": 1.46, "Mo1–C12": 2.53, "C2–C12": 1.49, "C10–C12": 1.49, "Mo1–C14": 2.21, "Mo1–C16": 2.27, "C14–C16": 1.43, "Mo1–C18": 2.26, "C16–C18": 1.42, "Mo1–C20": 2.25, "C18–C20": 1.43, "Mo1–C22": 2.26, "C20–C22": 1.43, "Mo1–C24": 2.27, "C14–C24": 1.43, "C22–C24": 1.42}, "bader_charge_e": -0.78, "bader_charges_e": {"Mo1": 1.11, "C2": -0.32, "C4": -0.22, "C6": -0.29, "C8": -0.22, "C10": -0.32, "C12": -0.3, "C14": -0.14, "C16": -0.12, "C18": -0.12, "C20": -0.14, "C22": -0.12, "C24": -0.12}, "work_function_eV": {"the_layer_alone": 4.02, "with_it": 3.63}, "wavenumbers_cm-1": "36 38 41 81 89 105 131 169 189 228 242 283 336 367 368 374 386 461 475 511 527 528 587 595 608 633 637 656 768 788 792 808 816 825 836 854 854 881 890 897 953 963 968 987 989 1009 1044 1070 1100 1109 1116 1193 1243 1295 1300 1301 1327 1337 1376 1400 1415 1425 1452 2749 2995 3014 3029 3033 3056 3071 3074 3077 3086 3089 3092", "to_the_nearest_spectators_Å": ["H13–H(l) 2.51", "H3–H(l) 3.55"], "structure_Å": "Mo1 0.00 0.00 3.96; C2 -1.24 -0.68 2.19; H3 -2.22 -1.10 2.44; C4 -0.06 -1.52 2.18; H5 -0.15 -2.58 2.43; C6 1.27 -0.91 2.27; H7 2.13 -1.52 2.56; C8 1.40 0.54 2.15; H9 2.37 0.99 2.40; C10 0.21 1.38 2.18; H11 0.28 2.45 2.43; C12 -1.09 0.75 1.80; H13 -1.97 1.39 2.05; C14 1.09 -0.75 5.73; H15 1.98 -1.38 5.74; C16 1.21 0.67 5.75; H17 2.20 1.14 5.76; C18 0.05 1.48 5.67; H19 0.15 2.56 5.60; C20 -1.24 0.87 5.61; H21 -2.14 1.50 5.52; C22 -1.36 -0.55 5.68; H23 -2.35 -1.01 5.62; C24 -0.21 -1.36 5.76; H25 -0.30 -2.45 5.77; Mo(s) -1.31 -1.03 -0.06; Mo(s) 1.46 -1.07 -0.03; Mo(s) 0.48 1.54 -0.06; Mo(s) -2.27 1.59 -0.16; H(l) -4.37 1.08 2.71; H(l) -4.05 -4.15 2.45"}, "run_times": ["a search for a fragment's layers with the learned potential PET-MAD (172 atoms): 2,164 s on 16 vCPUs (Intel Xeon).", "anneals by molecular dynamics, and relaxations with a learned potential, and not DFT (124 atoms): 101 s on one shared H100.", "relaxations with a learned potential, and not DFT, 2 runs (124 to 149 atoms): 2 s each on one shared H100.", "rev-vdW-DF2 relaxation of a slab in our DFT code, 9 runs (124 to 149 atoms): 256 to 5,748 s each on 16 vCPUs (AMD EPYC, Intel Xeon).", "rev-vdW-DF2 single point on a slab in our DFT code, with a search for lower electronic states, 2 runs (124 atoms): 66 to 498 s each on 16 vCPUs (AMD EPYC).", "a search for a fragment's poses with the learned potential PET-MAD (125 atoms): 539 s on 16 vCPUs (AMD EPYC).", "a search for a fragment's poses among spectators with the learned potential PET-MAD (149 atoms): 434 s on 16 vCPUs (Intel Xeon).", "a run of our DFT code that needed more memory, 2 runs (124 to 149 atoms): 225 to 807 s each on 16 vCPUs (AMD EPYC, Intel Xeon).", "rev-vdW-DF2 single point on a slab in our DFT code, with a search for lower electronic states, 2 runs (124 to 149 atoms): 263 to 420 s each on 32 vCPUs (AMD EPYC, Intel Xeon).", "r²SCAN+rVV10 single point on a slab in our DFT code, with a search for lower electronic states, 2 runs (124 to 149 atoms): 477 to 775 s each on 16 vCPUs (AMD EPYC).", "optB88-vdW single point on a slab in our DFT code, with a search for lower electronic states, 2 runs (124 to 149 atoms): 147 to 639 s each on 16 vCPUs (AMD EPYC, Intel Xeon).", "RPBE single point on a slab in our DFT code, with a search for lower electronic states, 2 runs (124 to 149 atoms): 118 to 350 s each on 16 vCPUs (AMD EPYC, Intel Xeon).", "rev-vdW-DF2 force constants of an adsorbate by finite differences in our DFT code, 5 runs (149 atoms): 1,327 to 5,691 s each on 16 vCPUs (AMD EPYC, Intel Xeon)."]}